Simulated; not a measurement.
{"formula": "MgVSi2O6", "space_group": "C2/c", "property": "band gap and magnetic moments under pressure", "method": {"name": "r²SCAN+U (U = 1 eV on V), from cells of slightly less and more volume with the shape and atoms relaxed, at 0 K", "program": "dft", "known_error": "In our tests of r²SCAN on nine mostly stiff crystals without moments, the gap's dE/d ln V was on average 1.0 eV from the measured one and its dE/dP 7 meV per GPa, though a soft crystal's error per GPa can be many times that, and those tests say nothing of a magnet's slopes."}, "notes": ["The remaining notes are on the crystal's structure and ground state.", "In our tests on oxides, the gap in r²SCAN with a U missed measured ones by 0.5 eV on average, and was about as often too wide as too narrow.", "r²SCAN+U can choose the wrong magnetic order, or give one to a crystal that really has none."], "caution": "Some of these results are doubtful; see the notes after them.", "values": {"gap_slope_with_pressure_meV_per_GPa": -7.0, "gap_slope_with_log_volume_eV": 0.86, "least_direct_gap_slope_with_log_volume_eV": 0.88, "log_moment_slope_with_log_volume": 0.21, "hydrostatic_bulk_modulus_GPa": 122}, "structure": {"cell": {"a": 10.124, "b": 8.864, "c": 5.326, "beta": 111.87}, "sites": [["Mg", "4e", 0, 0.263, 0.25], ["V", "4e", 0, 0.9098, 0.25], ["Si", "8f", 0.2056, 0.4102, 0.697], ["O", "8f", 0.1184, 0.2569, 0.6509], ["O", "8f", 0.1226, 0.0982, 0.1743], ["O", "8f", 0.1524, 0.5297, 0.8779]], "relaxed_in": "r²SCAN+U (U = 1 eV on V)", "starting_structure": "a calculated one from the Materials Project"}, "ground_state": {"method": "r²SCAN+U", "program": "dft", "energy_above_hull_meV_per_atom": 21, "band_gap_eV": 2.21, "magnetic_order": "antiferromagnetic"}, "notes_on_the_results": {"notes": ["With 2% less and more volume (steps of 0.02 in ln V), and the shape and atoms relaxed, in the same magnetic order, the pressure changes by +2.59 and −2.31 GPa, which is a bulk modulus of 122 GPa. Each 1% of volume changes a by 0.25%, b by 0.44% and c by 0.37%, and the angles too.", "The r²SCAN+U gap changes by −13 meV when squeezed and by +21 meV when stretched, so dE/d ln V is 0.86 eV and dE/dP is −7.0 meV per GPa. The two sides differ, so that slope is rough.", "The least direct gap changes by −14 meV when squeezed and by +21 meV when stretched, so its dE/d ln V is 0.88 eV and its dE/dP is −7.2 meV per GPa.", "The integral of the spin density's size, which is 0.30 μB per atom, changes by −0.43% when squeezed and by +0.40% when stretched, so d ln m/d ln V is 0.21.", "A slope of under 1 eV in the volume is within the method's error, so even its sign is unsure.", "The remaining notes are on the crystal's structure and ground state.", "The crystal's relaxation moved far from the starting structure."]}, "run_times": {"this_property": ["r²SCAN+U relaxation in a fixed cell, 7 runs (20 atoms, 175 k-points, spin-polarised): from 30 s (5 steps) to 90 s (6 steps) on 16 vCPUs, summing to 5.9 min.", "r²SCAN+U single point with band energies, 3 runs (20 atoms, 175 k-points, bands at 59 k-points, spin-polarised): 32 to 46 s each on 16 vCPUs (Intel Xeon), summing to 2.1 min.", "Together these used 2.1 vCPU-hours."]}}